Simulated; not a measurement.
{"formula": "EuPd2Si2", "space_group": "I4/mmm", "property": "a calculation that gave no result", "of": "relaxed structure and ground state", "method": {"name": "vdW-DF3-opt2", "program": "VASP 6.6.1", "in_general": "The crystal is relaxed with density functional theory in VASP, a plane-wave PAW code, using vdW-DF3-opt2, a nonlocal van der Waals functional, with spin. DFT starts from a learned potential's guess (PET-MAD or PET-OMat) where that lies near the starting structure, and from the starting structure too where the guess goes far. A few collinear magnetic orders are tried wherever a moment survives, and the relaxation keeps the starting symmetry unless such an order lowers it. All this is at 0 K, for perfectly ordered crystals, without zero-point energy, spin–orbit coupling or a Hubbard U. VASP gives the energies, forces and stresses, and our own optimiser moves the atoms and the cell, with the stress corrected for the finite cutoff."}, "notes": ["Its times may leave out other runs that it had begun."], "structure": {"relaxed_in": null, "starting_structure": "a calculated one from the Materials Project", "before_relaxation": {"space_group": "I4/mmm", "cell": {"a": 4.237, "c": 9.953}, "sites": [["Eu", "2a", 0, 0, 0], ["Pd", "4d", 0, 0.5, 0.25], ["Si", "4e", 0, 0, 0.3785]]}}, "notes_on_the_results": {"notes": ["The electrons did not reach self-consistency."]}, "run_times": {"this_calculation": ["VASP, vdW-DF3-opt2 single point, 9 runs (spin-polarised): from 41 s (5 atoms, 256 k-points, light settings) to 4.2 min (10 atoms, 256 k-points) on 16 vCPUs, summing to 22 min.", "VASP, vdW-DF3-opt2 single point, 2 runs (20 atoms, 128 k-points, spin-polarised, light settings): 8.9 to 9.7 min each on 32 vCPUs (AMD EPYC).", "The learned potential PET-OMat, finite-difference Hessian to precondition DFT's relaxation, 6 runs: from 8 s to 11 s (both of those: 5 atoms) on 4 vCPUs (AMD EPYC), summing to 55 s.", "VASP, vdW-DF3-opt2 relaxation, 6 runs (spin-polarised): from 3.1 min (5 atoms, 200 k-points, 3 steps) to 13 min (10 atoms, 256 k-points, 4 steps) on 16 vCPUs, summing to 53 min.", "VASP, vdW-DF3-opt2 single point with band energies, with its SCF unconverged, 2 runs (10 atoms, 256 k-points, spin-polarised): 10 to 16 min each on 16 vCPUs (AMD EPYC).", "VASP, check of an input that wasn't run, unfinished: 2 s on 16 vCPUs (AMD EPYC).", "Together these used 37 vCPU-hours."]}}